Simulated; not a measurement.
{"formula": "Rb2InBr5", "space_group": "I4mm", "property": "refractive index and optical absorption", "method": {"name": "r²SCAN+rVV10 by independent particles, moved to HSE06's gap, without excitons, local fields, phonons or spin–orbit coupling", "program": "dft", "known_error": "In our tests on 54 crystals with direct gaps over 1.2 eV, it missed the refractive index measured below the gap by 3% on average, while Abbe numbers were about a quarter too high, and absorption near the edge was often only half the measured."}, "notes": ["The onsets share the error of HSE06's gap. In our tests on 31 oxides and halides of Zn, Cd, Ga, In, Ge, Sn or Sb, HSE06's gap was nearly always narrower than the measured one, by 0.55 eV on average.", "The remaining notes are on the crystal's structure and ground state.", "The gap of a halide in r²SCAN+rVV10 is typically 25 to 35% too narrow, by our tests."], "caution": "Some of these results are doubtful; see the notes after them.", "structure": {"cell": {"a": 7.907, "c": 9.653}, "sites": [["Rb", "4b", 0, 0.5, 0], ["In", "2a", 0, 0, 0.2066], ["Br", "2a", 0, 0, 0.9462], ["Br", "8c", 0.2313, 0.2313, 0.2581]], "relaxed_in": "r²SCAN+rVV10", "starting_structure": "a calculated one from the Alexandria database"}, "values": {"refractive_index_at_long_wavelengths": 1.75, "electronic_permittivity": 3.06, "refractive_index_at_589_nm": 1.79, "refractive_index_at_589_nm_by_polarisation": {"across c": 1.82, "along c": 1.74}, "birefringence_at_long_wavelengths": 0.064, "birefringence_at_589_nm": 0.077, "abbe_number": 22, "onset_of_direct_absorption_at_1_per_μm_eV": 3.65, "onset_above_band_gap_eV": 0.15, "onset_of_direct_absorption_at_10_per_μm_eV": 4.34, "direct_absorption_at_589_nm_per_μm": 0, "efficiency_of_an_ideal_solar_cell_0.5_μm_thick_by_direct_absorption_percent": 0.6}, "ground_state": {"method": "r²SCAN+rVV10", "program": "dft", "energy_above_hull_meV_per_atom": 49, "magnetic_order": "none"}, "notes_on_the_results": {"notes": ["Every transition is moved up by 0.69 eV, which makes the least direct gap 3.64 eV, as in HSE06. The band gap in HSE06 is 3.50 eV, and without phonons nothing is absorbed between the two.", "The transition across r²SCAN+rVV10's least direct gap, at Γ, is allowed: its Kane energy 2|p|²/m is 2.19 eV, as a mean over polarisations (3.3 across c and 0.00 along c). That is summed over the 2 transitions within about 0.03 eV of the lowest.", "Some polarisation reaches 1 per μm at 3.64 eV, and at 3.99 eV all of them do, a spread of 0.34 eV. By axis, it is first reached at 3.64 eV across c and 3.99 eV along c.", "Up to 11 eV, the mean ε₂, smoothed by 0.1 eV, has peaks of 1.5 at 4.6 eV, 3.0 at 6.9 eV and 4.7 at 8.2 eV.", "Spin–orbit coupling, which is left out, narrows the band gap by 0.07 eV, and may move the onsets by as much."]}, "run_times": {"this_property": ["HSE06 single point with band energies (8 atoms, 3×3×3 k-mesh, bands at 5 k-points): 17 s on 16 vCPUs (AMD EPYC).", "r²SCAN+rVV10 single point with independent-particle optics (8 atoms, 75 k-points, 85 bands, k·p interpolation between the k-points): 35 s on 4 vCPUs (Intel Xeon).", "r²SCAN+rVV10 single point with independent-particle optics (8 atoms, 75 k-points, 1 k-point for the optics, 21 empty bands): 25 s on 4 vCPUs (Intel Xeon).", "Together these used 8.5 vCPU-minutes."]}}